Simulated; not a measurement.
{"formula": "Ba2Pd2Pt", "space_group": "Immm", "property": "Bader charges", "method": {"name": "r²SCAN, with Bader's analysis of the density", "program": "our DFT code", "known_error": "In our tests on over 100 crystals, our DFT code's and VASP's mean charges of an element differed by 0.01 e in the median, and by about 0.3 e at most, in perchlorates, where our DFT code's match a calculation with all the electrons."}, "notes": ["A Bader charge is not an oxidation state: in a salt it's usually smaller, and in an alloy it also counts how the atoms share the space.", "Our own script averages the atoms' charges, and gives any maximum of the density on a bond between two like atoms of a non-metal or metalloid to those atoms.", "Electrons between the atoms, as in an electride, count as an atom's unless the density has a maximum there.", "The values leave out spin–orbit coupling."], "structure": {"cell": {"a": 4.8, "b": 5.597, "c": 9.392}, "sites": [["Ba", "4i", 0, 0, 0.3047], ["Pd", "4g", 0, 0.2491, 0], ["Pt", "2b", 0, 0.5, 0.5]], "relaxed_in": "r²SCAN", "starting_structure": "a calculated one from the Alexandria database"}, "values": {"mean_charges_e": {"Ba": 1.21, "Pd": -0.69, "Pt": -1.03}, "mean_basin_volumes_Å3": {"Ba": 25.6, "Pd": 23.2, "Pt": 28.4}}, "ground_state": {"method": "r²SCAN", "program": "our DFT code", "energy_above_hull_meV_per_atom": 68, "magnetic_order": "none"}, "run_times": {"this_property": ["Our DFT code, r²SCAN single point with Bader charges (5 atoms, 720 k-points): 17 s on 4 vCPUs (AMD EPYC)."]}}